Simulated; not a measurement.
{"step": "SiH3F* → SiH3* + F*", "face": "δ-Ni₂Si(100)", "about": "Part of a network of reactions for the thermal atomic layer deposition of Ni2Si on itself. The slab was cut from the crystal at rev-vdW-DF2's lattice (a = 5.016, b = 3.715, c = 7.040 Å), and is 6.9 Å thick, with its lowest 44% of atoms held and Ni outermost. In rev-vdW-DF2 it had the lowest surface energy, by only 1 to 3%, of 57 endings of 9 low-index faces that aren't polar, each in its smallest cell, at chemical potentials midway between those of the film's equilibria with its two neighbouring solids. In rev-vdW-DF2's tests of this slab with Cl, CO and an adatom, a finer k-mesh than the energies' moved an energy of adsorption by up to 0.007 eV (0.5%), a wider cell (where the site was the same) by 0.009 eV (0.7%), and more held layers by 0.07 eV (5.0%), where the percentages are of those energies' mean size. The film is taken to be this form of the crystal, though it may grow in another, or be amorphous.", "method": "Plane-wave PAW DFT in our DFT code. rev-vdW-DF2 made the structures and vibrations, from starts that learned potentials proposed, and r²SCAN+rVV10, optB88-vdW and RPBE are single points on those structures. optB88-vdW is close kin to rev-vdW-DF2, so their agreement shows little, and RPBE has no dispersion, so it binds large fragments too weakly. A star marks what is adsorbed. Each fragment is alone in its cell on a clean face, where a film that grows is crowded and rough. Energies are electronic, with no zero-point energy unless they say so. The slab is Ni48Si24, with its lowest 32 atoms held, in a cell of 1.05 nm² by 22.5 Å, with a dipole correction. Its k-mesh is 2×2 shifted for structures and 3×3 for energies, which are extrapolated from a Gaussian smearing of 0.2 eV. Each energy had a search for lower electronic states. rev-vdW-DF2's also tested for a magnet, and the other methods have spin only where it found one. Wavenumbers are with the slab held still, so by the reduced mass the stretch of a bond to one of its atoms is too low, by up to about half where that atom is much the lighter. Reactants and products are each at their lowest found, and apart, from runs that aren't among those timed here. For a metal complex that any cycle doses, a whole silane, H2, O2, O3 and N2O, that is only among the forms in which it lands from the gas. Free molecules and solids were relaxed in rev-vdW-DF2 too, in cells and meshes of their own, and each method has one cutoff for them and the slab. Atoms count as bonded within 1.22 times the sum of their covalent radii plus 0.1 Å, and hollows of different stacking aren't told apart.", "search": "The learned potential PET-MAD began 18 scans and 40 guesses with the bonds half made, and refined the lowest, which it also tried at 24 other places. Another learned potential climbed from 32 copies of the lowest tops. DFT tried 2 of the lowest paths, and a lower one may exist. Moves between sites and conformers are taken to be faster than the step. One calculator jumped between all these structures, which is the likely cause of any warning on its trajectory's energy.", "known_errors": ["Against 15 barriers of small molecules on Ru, Rh, Ir and NiAl, derived from measurements (three are those of functionals that match molecular beams, one of them RPBE), the mean absolute error was 0.41 eV (46% of the mean size) in rev-vdW-DF2, 0.50 (55%) in r²SCAN+rVV10, 0.35 (39%) in optB88-vdW and 0.16 (18%) in RPBE. On average rev-vdW-DF2 put the 7 from the gas 0.56 eV (77%) too low, the 5 splittings on the surface 0.29 eV (31%) too low and the 3 recombinations 0.28 eV (22%) too high. In rev-vdW-DF2, 29 differences between them of over 0.2 eV (0.87 on average) were 58% off, and 86% had the right sign. So rev-vdW-DF2 missed our pass mark (0.2 eV and 25%, with differences under 50% off and 85% right in sign). RPBE met it. Trends between faces are barely tested. No measured case had a halogen, a precursor or a large ligand, or was on Mo or a silicide.", "A random 162 steps were searched again on PET-MAD alone, about three times as hard and from another seed. In rev-vdW-DF2 its top was over 0.1 eV lower (about 14% of a typical barrier) in 24, and that much higher in 11. Only 10 of the lower ones were converged saddles that lead to the products, and those were at most 0.5 eV lower.", "As a test of the program alone, VASP made r²SCAN+rVV10 single points on the same structures for 1099 steps of smaller fragments without spin. Its barriers differed from our DFT code's by a mean 0.004 eV (0.6% of their mean size), and by at most 0.03."], "outcome": "On the lowest proposed path DFT couldn't converge this step's saddle, so the barrier is only an estimate, which may be too high or too low. The top is no stationary point: DFT relaxed it with its reacting coordinates held where PET-MAD's path was highest, and with springs on any other bond within the adsorbate that was about to part. ", "reaction_energy_eV": {"rev-vdW-DF2": 0.21, "r²SCAN+rVV10": 0.18, "optB88-vdW": 0.26, "RPBE": 0.29, "range": "0.11 eV, 47% of their mean size (0.08 eV without RPBE)", "signs": "agree"}, "in_rev-vdW-DF2": {"apart": {"SiH3F*": "Si to 2 Ni; H to 1 Ni (×2)", "F*": "F to 1 Si", "SiH3*": "Si to 3 Ni; H to 1 Ni (×2)"}, "at_the_top": {"bonds_to_the_slab_Å": {"F1–Si(s)": [1.98], "Si2–Ni(s)": [2.28, 2.32, 2.76], "H3–Ni(s)": [1.55], "H5–Ni(s)": [1.61]}, "own_bonds_Å": {"F1–Si2": 1.85, "Si2–H3": 1.77, "Si2–H4": 1.49, "Si2–H5": 1.66}, "bader_charge_e": -0.35, "bader_charges_e": {"F1": -0.89, "Si2": 2.05, "H3": -0.38, "H4": -0.61, "H5": -0.51}, "work_function_eV": {"clean": 4.95, "with_it": 5.0}, "d_band_centre_of_the_bonded_atoms_when_clean_eV": -1.52, "largest_move_of_a_slab_atom_Å": 0.39, "wavenumbers_cm-1": "125i 145 182 203 275 395 407 568 587 822 1002 1247 1530 1690 2152", "structure_Å": "F1 0.00 0.00 1.20; Si2 0.40 1.80 1.34; H3 0.37 3.56 1.49; H4 -0.07 1.69 2.75; H5 2.04 1.61 1.58; Si(s) 0.68 -0.43 -0.61; Ni(s) 0.25 1.70 -1.41; Ni(s) -0.29 3.57 0.09; Ni(s) 2.25 1.33 0.01"}}, "notes": ["Another path has a saddle in rev-vdW-DF2, at +0.64 eV from this top."], "doubts": ["Some of these results are doubtful; see the notes after them."], "notes_on_the_results": {"doubts": ["On PET-MAD the molecule broke as it landed in 6 of 40 tries, so it probably also has a faster way to split than this one."]}, "run_times": ["a search for a fragment's poses with the learned potential PET-MAD (77 atoms): 349 s on 16 vCPUs (AMD EPYC).", "a search for a step's saddles with the learned potential PET-MAD (77 atoms): 1,259 s on 16 vCPUs (AMD EPYC).", "rev-vdW-DF2 search for a saddle and its ends in our DFT code, with the learned potential PET-MAD choosing the steps (77 atoms): 1,446 s on 16 vCPUs (AMD EPYC).", "rev-vdW-DF2 relaxation of a slab in our DFT code (72 atoms): 23 s on 16 vCPUs (AMD EPYC).", "rev-vdW-DF2 single point on a slab in our DFT code, with a search for lower electronic states, 3 runs (72 to 77 atoms): 21 to 301 s each on 16 vCPUs (AMD EPYC, Intel Xeon).", "r²SCAN+rVV10 single point on a slab in our DFT code, with a search for lower electronic states, 2 runs (72 to 77 atoms): 89 to 153 s each on 16 vCPUs (AMD EPYC).", "optB88-vdW single point on a slab in our DFT code, with a search for lower electronic states, 2 runs (72 to 77 atoms): 32 to 69 s each on 16 vCPUs (AMD EPYC, Intel Xeon).", "RPBE single point on a slab in our DFT code, with a search for lower electronic states, 2 runs (72 to 77 atoms): 26 to 50 s each on 16 vCPUs (AMD EPYC, Intel Xeon).", "searches for saddles and their ends with a learned potential, and not DFT (77 atoms): 8 s on one shared H100.", "rev-vdW-DF2 force constants of an adsorbate by finite differences in our DFT code (77 atoms): 356 s on 16 vCPUs (AMD EPYC)."]}